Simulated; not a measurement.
{"what": "The passage of one K atom through graphene with a six-atom hole (one ring) whose 6 rim atoms are replaced by N.", "series": ["Metals through graphene with a six-atom hole (one ring) whose 6 rim atoms are replaced by N (the metal changes)", "K through openings in graphene (the opening changes)"], "method": "Plane-wave PAW DFT in our DFT code, with a smooth cutoff about 510 eV, Gaussian smearing of 0.05 eV, a dipole correction and a search for lower electronic states at each minimum and top. Structures, and every value that names no other method, are from r²SCAN+rVV10 on a shifted 2×2 k-mesh, at its own lattice constant. The values of HSE06+rVV10, rev-vdW-DF2, RPBE are single points at those structures, and not their own minima or saddles. HSE06's rVV10 has our DFT code's own fitted damping. RPBE has no dispersion. Each value under energies includes the change that r²SCAN+rVV10 gave on a shifted 4×4 k-mesh. The periodic cell is neutral, with one guest, and the sheet free-standing, with no substrate, metal film or field. Energies are static, with no zero-point or thermal terms, and with collinear spin and no spin–orbit coupling.", "search": "The learned potential PET-MAD-S 1.6 proposed the structures: it dropped the atom on up to ten spots of each face (or of one, where they're alike) and put it at 16 random places in the sheet, all within 3.4 Å of the defect's middle. The minima and tops given here were then relaxed in r²SCAN+rVV10, with every atom free and the cell fixed, the tops by a climbing elastic band. The atom was also dropped into the widest channel in r²SCAN+rVV10 itself. The path is the lowest over all those hops, which may be joined through copies by symmetry. Hops that looked far lower than the highest weren't climbed. No path was tried on which the atom stays behind in place of one of the sheet's, so a lower route may exist.", "lab_check": "The barriers are unchecked, as we found no measured one for a metal's passage through a known opening. Against related measurements, mostly on supported sheets or bulk crystals, r²SCAN+rVV10 missed two of our marks. Taking a top under the free atom's energy plus 0.3 eV as passable, it gave 4 of 5 reported outcomes (3 of them inferred with DFT's help), but not the only one that was blocked, Au at bilayer silica. For K on graphene it gave a binding 46% (0.46 eV) stronger, and a height just over 7% lower, than those on graphite, against marks of 25% and 7%. It met our marks on 6 bond lengths in graphene's holes (1.2% off on average; 4 are EXAFS fits of N-doped carbon powders) and on adatoms' sites and magnetism (5 of 6 right, but not Co's site).", "known_errors": "The search can miss a lower path or minimum. A second one, with other random starts and twice the effort, moved 5 of 58 random cases' barriers by over 0.1 eV: one down by 0.4 eV (53%), and four up by 8 to 14%. Another learned potential led DFT to a barrier over 0.1 eV lower in 2 of 27 (by 4 to 5%), and to such a deeper minimum in 1 of 28 (by 7% of its binding). Cells about twice as large moved 10 barriers by 0.05 eV on average (1.5% of their mean, but 45% of the smallest), and their binding energies by up to 7%, though the cases that depend most on the k-mesh weren't among them. In 4 cases VASP, on the same structures, differed by up to 0.02 eV in the barrier (at most 8%) and up to 0.13 eV in the binding energy (29% of that one).", "definitions": "A minimum counts if the guest has pulled none of the sheet's atoms from its place and lies within 4.2 Å of the defect's axis, or else only where no other was found. A landing is the lowest such one that an atom dropped from that side relaxed into, which can lie within the sheet, or at which the proposed paths stopped at over 0.5 Å from the middle on that side, if the way from there has the same top. A barrier is the path's top over that landing, so it leaves out the energy to get away again afterwards. The binding energy is the free atom's and the empty sheet's, less that of the deepest minimum that counts, which needn't lie on the path. A height is over the sheet's middle plane, as that lies about the atom. The solid metal is bcc K.", "empty_sheet": {"cell": "C60N6", "unstrained_lattice_constant_A": 2.455, "faces_are_alike": true, "widest_straight_channel_radius_to_the_nuclei_A": 2.84, "buckling_A": 0.01, "cell_moment_muB": {"r²SCAN+rVV10": 0.0, "HSE06+rVV10": 0.0, "rev-vdW-DF2": 0.0, "RPBE": 0.0}, "work_function_of_the_upper_face_eV": 4.77, "about": "This is the lowest form that was found from starts near the plain cut. One whose atoms have hopped to other sites could be lower.", "largest_move_as_the_opening_relaxed_A": 0.07}, "free_atom_moment_muB": {"r²SCAN+rVV10": 1.0, "HSE06+rVV10": 1.0, "rev-vdW-DF2": 1.0, "RPBE": 1.0}, "outcome": "From above the atom relaxes as far as it does from below, so no barrier was found on the way in. What holds it back is the depth of its minimum. In r²SCAN+rVV10 the opening holds the atom 3.4 eV more tightly than the perfect sheet does, so getting away costs more than passing.", "energies": {"barrier_from_above_eV": {"r²SCAN+rVV10": 0.0}, "binding_energy_eV": {"r²SCAN+rVV10": 4.88, "HSE06+rVV10": 4.7, "rev-vdW-DF2": 4.62, "RPBE": 4.1}, "deepest_minimum_over_the_solid_metal_eV": {"r²SCAN+rVV10": -3.96}, "deepest_minimum_over_an_adatom_on_the_perfect_sheet_eV": {"r²SCAN+rVV10": -3.42, "HSE06+rVV10": -3.36, "rev-vdW-DF2": -3.37, "RPBE": -3.21}}, "agreement": {"binding_energy": "The 4 functionals span 0.78 eV (16% of r²SCAN+rVV10's value), and agree on the sign."}, "landing_from_above": {"height_A": -0.0, "nearest_neighbours_A": {"N": [2.84, 2.84, 2.84, 2.84, 2.84, 2.84]}, "guest_hirshfeld_moment_muB": 0.0, "guest_bader_charge_e": 0.88, "largest_move_of_a_sheet_atom_A": 0.02, "cell_moment_muB": {"r²SCAN+rVV10": 0.0, "HSE06+rVV10": 0.0, "rev-vdW-DF2": 0.0, "RPBE": 0.0}, "work_function_of_the_upper_face_eV": 3.89}, "structures": {"about": "Cartesian positions in Å, from r²SCAN+rVV10, of the guest and of 24 of the sheet's atoms about its way.", "cell": [[14.728, 0.0, 0.0], [-7.364, 12.755, 0.0], [0.0, 0.0, 14.0]], "empty": ["C -1.16 3.50 0.00", "N 0.00 2.84 0.00", "C 2.45 -2.76 0.00", "C 3.66 -3.53 0.00", "N 2.46 -1.42 0.00", "N 2.46 1.42 -0.01", "C 3.62 0.74 -0.01", "C 1.16 3.50 -0.01", "C 2.45 2.76 -0.01", "C 3.62 -0.74 -0.01", "C 4.89 -1.41 -0.01", "C -4.89 -1.41 0.00", "C -4.89 1.41 0.00", "C -3.62 0.74 0.01", "C -2.45 -2.76 0.01", "C -1.16 -3.50 0.01", "C -3.62 -0.74 0.01", "N -2.46 -1.42 0.01", "N -2.46 1.42 0.00", "C -3.66 3.53 0.00", "C -2.45 2.76 0.00", "C 1.22 -4.94 0.00", "N 0.00 -2.84 0.00", "C 1.16 -3.50 0.00"], "landing_from_above": ["K 0.00 0.00 0.00", "C -1.17 3.51 0.00", "N 0.00 2.84 -0.01", "C 2.45 -2.77 0.00", "C 3.67 -3.53 0.00", "N 2.46 -1.42 0.00", "N 2.46 1.42 0.00", "C 3.62 0.74 0.01", "C 1.17 3.51 -0.01", "C 2.45 2.77 -0.01", "C 3.62 -0.74 0.01", "C 4.89 -1.41 0.01", "C -4.89 -1.41 0.00", "C -4.89 1.41 0.01", "C -3.62 0.74 0.01", "C -2.45 -2.77 -0.01", "C -1.17 -3.51 -0.01", "C -3.62 -0.74 0.00", "N -2.46 -1.42 0.00", "N -2.46 1.42 0.00", "C -3.67 3.53 0.01", "C -2.45 2.77 0.00", "C 1.22 -4.94 0.00", "N 0.00 -2.84 0.00", "C 1.17 -3.51 0.00"]}, "run_times": ["relaxation with r²SCAN+rVV10 in our DFT code (2 atoms): 4 s on 8 vCPUs (AMD EPYC).", "starting structures, relaxed by the learned potential PET-MAD-S 1.6 (66 atoms): 56 s on 4 vCPUs (AMD EPYC).", "r²SCAN+rVV10 relaxations in our DFT code, with searches for lower electronic states, 8 runs (66 to 67 atoms): 69 to 260 s each on 16 vCPUs (AMD EPYC).", "a search for resting places and paths, by the learned potential PET-MAD-S 1.6 (67 atoms): 70 s on 8 vCPUs (Intel Xeon).", "single points in our DFT code, with searches for lower electronic states, by r²SCAN+rVV10, rev-vdW-DF2, RPBE, 3 runs (1 to 67 atoms): 69 to 286 s each on 16 vCPUs (AMD EPYC).", "HSE06+rVV10 single point in our DFT code, started from r²SCAN+rVV10's, with searches for lower electronic states, 3 runs (1 to 67 atoms): 12 to 32 s each on one H200.", "r²SCAN+rVV10 relaxation of the solid metal in our DFT code (1 atoms): 16 s on 8 vCPUs (AMD EPYC)."]}